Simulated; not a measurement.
{"formula": "Tl2Y2UTe6", "space_group": "C2/m", "property": "refractive index and optical absorption", "method": {"name": "r²SCAN+rVV10 by independent particles, moved to HSE06's gap, without excitons, local fields, phonons or spin–orbit coupling", "program": "dft", "known_error": "We have no test on magnets, and in our tests on 54 other crystals with direct gaps over 1.2 eV, it missed the refractive index measured below the gap by 3% on average."}, "notes": ["Spin–orbit coupling, which is left out, splits a partly filled f shell, and may change the gap and this spectrum markedly.", "The onsets share the error of HSE06's gap. We have no test on such magnets, and in our tests on four magnetic dioxides of actinides HSE06 missed the measured gap by 0.3 eV on average.", "The remaining notes are on the crystal's structure and ground state.", "A partly filled 5f shell has several states in r²SCAN, and a calculation can end in one that is up to 0.1 eV per atom above the lowest, with another gap and another ranking of the magnetic orders.", "The ground state's moments on uranium are the spins alone, without the orbital moments that spin–orbit coupling brings. The real moments on uranium, and their order, may be quite different, or they may vanish.", "With moments on an open 5f shell, the gap in r²SCAN+rVV10 was typically one to two thirds of HSE06's in our tests, both without spin–orbit coupling, which may narrow them.", "With spin–orbit coupling a gap in r²SCAN+rVV10 is usually too narrow, so it needn't be nearer the real one than the gap without.", "r²SCAN+rVV10 can choose the wrong magnetic order, or give one to a crystal that really has none."], "caution": "Some of these results are doubtful; see the notes after them.", "values": {"refractive_index_at_long_wavelengths": 2.85, "electronic_permittivity": 8.11, "refractive_index_at_589_nm": 3.29, "refractive_index_at_589_nm_by_polarisation": {"nearly perpendicular to the ab plane": 3.08, "nearly perpendicular to the ac plane": 3.36, "at 5° from a": 3.42}, "birefringence_at_long_wavelengths": 0.107, "birefringence_at_589_nm": 0.34, "abbe_number": null, "onset_of_direct_absorption_at_1_per_μm_eV": 1.54, "onset_above_band_gap_eV": 0.14, "onset_of_direct_absorption_at_10_per_μm_eV": 2.42, "direct_absorption_at_589_nm_per_μm": 7.1, "efficiency_of_an_ideal_solar_cell_0.5_μm_thick_by_direct_absorption_percent": 27.5}, "structure": {"cell": {"a": 7.58, "b": 13.216, "c": 8.473, "beta": 107.76}, "sites": [["Tl", "4g", 0, 0.1661, 0], ["Y", "4h", 0, 0.3315, 0.5], ["U", "2c", 0, 0, 0.5], ["Te", "4i", 0.2606, 0, 0.284], ["Te", "8j", 0.2402, 0.1649, 0.7175]], "relaxed_in": "r²SCAN+rVV10", "starting_structure": "a calculated one from the Alexandria database"}, "ground_state": {"method": "r²SCAN+rVV10", "program": "dft", "energy_above_hull_meV_per_atom": 40, "magnetic_order": "antiferromagnetic"}, "notes_on_the_results": {"notes": ["Every transition is moved up by 0.65 eV, which makes the least direct gap 1.47 eV, as in HSE06. The band gap in HSE06 is 1.40 eV, and without phonons nothing is absorbed between the two.", "The transition across r²SCAN+rVV10's least direct gap is forbidden or nearly so: its Kane energy 2|p|²/m is under 0.01 eV. The first transition at that point whose mean Kane energy is 1 eV or more lies 1.83 eV higher.", "Some polarisation reaches 1 per μm at 1.51 eV, and at 1.60 eV all of them do, a spread of 0.09 eV. The first polarisation lies at 42° from a and the last at 27° from c, 82° apart.", "Up to 8 eV, the mean ε₂, smoothed by 0.1 eV, has peaks of 11 at 3.6 eV and 14 at 5.2 eV.", "Light of 589 nm lies above the direct gap, so the index there is the real part of a complex one, which we haven't tested and which can change fast with the wavelength. The mean index rises by 0.0916 from 656 to 486 nm, for an Abbe number of 24.9, which doesn't count, since the crystal absorbs at or near those wavelengths.", "Sunlight (AM1.5G) offers 33.0 mA/cm² above the band gap of 1.40 eV, of which a film 500 nm thick on a mirror, with no reflection at its front, absorbs 27.3 by direct transitions. With only the radiative loss of a perfect absorber with that gap, a film's efficiency would be 27.5%.", "In a magnet one shift for all transitions is crude, and those within an ion's own shell, which colour many such crystals, are missing. Its magnetic order, with its orbitals, has less symmetry than the given structure, and so adds to any difference between polarisations. Domains, or warmth, would average that part out. With Tl and uranium, spin–orbit coupling could lower the edge by anything from almost nothing to about 1.2 eV, and no value from this spectrum is corrected for that. If p, d or f levels of Tl, uranium and Te form a band edge, spin–orbit coupling mixes them, which can brighten a weak or forbidden transition, though not one that parity forbids, and can shrink the spread between polarisations. r²SCAN+rVV10 misplaces the f levels of uranium, so the transitions from or to them are unreliable.", "The remaining notes are on the crystal's structure and ground state.", "In its magnetic order, a distortion strains the crystal by up to 0.4%, which is averaged out in the structure that is given.", "The ground state's band edges weren't searched for again with spin–orbit coupling, so its gap with that may be too wide."]}, "run_times": {"this_property": ["HSE06 single point with band energies, 2 runs (22 atoms, 12 k-points, bands at 9 k-points, spin-polarised): 71 min to 2.4 h each on 32 vCPUs (Intel Xeon).", "PBEsol+U single point, 2 runs (22 atoms, 4 k-points, spin-polarised): 23 s to 11 min each on 4 vCPUs (Intel Xeon).", "PBEsol+U search for the lowest filling of the orbitals (22 atoms, 4 k-points, spin-polarised, light settings): 8.7 min on 4 vCPUs (Intel Xeon).", "r²SCAN+rVV10 single point with independent-particle optics, with its SCF unconverged, 3 runs (22 atoms, 60 k-points, spin-polarised): from 9.2 min (1 k-point for the optics, 82 empty bands) to 31 min (180 empty bands) on 16 vCPUs (Intel Xeon), summing to 54 min.", "r²SCAN+rVV10 single point with independent-particle optics, 2 runs (22 atoms, 60 k-points, spin-polarised): 15 min (1 k-point for the optics, 82 empty bands) and 2.1 h (180 empty bands, k·p interpolation between the k-points) on 32 vCPUs (Intel Xeon).", "Together these used 206 vCPU-hours."]}}